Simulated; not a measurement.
{"formula": "Sc4AuGeC2", "space_group": "P-6m2", "property": "relaxed structure and formation energy", "method": {"name": "r²SCAN", "program": "dft", "known_error": "On alloys and other crystals with few anions or none in our tests, it missed measured formation enthalpies by 0.05 eV per atom and volumes by 1.5% on average. Its competing phases and elements may have used any of our builds. Put on one zero, their energies agreed within 0.13 meV per atom in nine of ten, but about one magnetic run in fifty ended in another state."}, "notes": ["A learned potential took the relaxation's first steps, and DFT finished it. No distortion of lower symmetry was looked for, except any that an order of spins or orbitals brings, so the crystal may be unstable against one.", "The values with spin–orbit coupling rest on a further run, with no atom moved and the spins started along c. All the others leave it out.", "The hull is built from a list of measured and predicted phases of these elements, in the same method. Most of those were relaxed by a learned potential and then loosely by DFT, which in a few left the potential's cell as it was.", "In our tests the cohesive energies of 22 transition metals missed by 0.4 eV per atom on average, and a compound carries its elements' errors in proportion.", "The states at the Fermi level are averaged over about 0.1 eV.", "A label such as Sc1 counts that element's sites, in the structure's order.", "Our list of phases has no other structure of this formula, so none was compared."], "caution": "Some of these results are doubtful; see the notes after them.", "structure": {"cell": {"a": 3.362, "c": 13.641}, "sites": [["Sc", "2g", 0, 0, 0.3386], ["Sc", "2h", "1/3", "2/3", 0.1599], ["Au", "1a", 0, 0, 0], ["Ge", "1d", "1/3", "2/3", 0.5], ["C", "2i", "2/3", "1/3", 0.2466]], "relaxed_in": "r²SCAN", "before_relaxation": {"source": "a calculated one from the Open Quantum Materials Database", "space_group": "P-6m2", "cell": {"a": 3.365, "c": 13.732}, "sites": [["Sc", "2g", 0, 0, 0.3397], ["Sc", "2h", "1/3", "2/3", 0.1621], ["Au", "1a", 0, 0, 0], ["Ge", "1d", "1/3", "2/3", 0.5], ["C", "2i", "2/3", "1/3", 0.2471]]}}, "values": {"formation_energy_eV_per_atom": -0.729, "energy_above_hull_meV_per_atom": 55, "cohesive_energy_eV_per_atom": 5.56, "band_gap_eV": 0.0, "states_at_fermi_level_per_eV_per_atom": 0.33, "unenhanced_sommerfeld_coefficient_mJ_per_K2_per_mol_of_atoms": 0.79, "density_g_per_cm3": 5.89, "volume_Å3_per_atom": 16.69, "magnetic_order": "ferromagnetic", "kind_of_order_is_decided_in_this_method": false, "net_moment_μB_per_formula_unit": 0.61, "formation_energy_with_spin_orbit_eV_per_atom": -0.729, "band_gap_with_spin_orbit_eV": 0.0, "states_at_fermi_level_with_spin_orbit_per_eV_per_atom": 0.33, "dimensions_of_bonding": 3, "is_polar": false, "nearest_neighbours_Å": {"Sc–C": 2.27, "Sc–Au": 2.92, "Sc–Ge": 2.94}, "neighbours": {"Sc1": "3 C at 2.31 Å, 3 Ge at 2.94 Å and 9 Sc (3 at 3.12 and 6 at 3.36 Å)", "Sc2": "3 C at 2.27 Å, 3 Au at 2.92 Å and 9 Sc (3 at 3.12 and 6 at 3.36 Å)", "Au": "6 Sc at 2.92 Å and 6 Au at 3.36 Å [distorted anticuboctahedron]", "Ge": "6 Sc at 2.94 Å", "C": "6 Sc (3 at 2.27 and 3 at 2.31 Å) [CSc₆ octahedron, angles 86 to 95°]"}, "shortest_distances_of_other_pairs_Å": {"Ge–Ge": 3.36}, "lowest_mixture_of_other_formulas": [{"formula": "Sc3GeC", "space_group": "Pm-3m", "share_of_atoms": 0.375, "formation_energy_eV_per_atom": -0.851, "structure_is_by_analogy": true}, {"formula": "Sc3C4", "space_group": "P4/mnc", "share_of_atoms": 0.263, "formation_energy_eV_per_atom": -0.554, "structure_is_from": "the Materials Project"}, {"formula": "ScAu2", "space_group": "I4/mmm", "share_of_atoms": 0.188, "formation_energy_eV_per_atom": -0.874, "structure_is_from": "the Materials Project"}, {"formula": "Sc4Ge2C", "space_group": "I4/mmm", "share_of_atoms": 0.175, "formation_energy_eV_per_atom": -0.89, "structure_is_from": "OQMD"}], "energy_above_that_mixture_meV_per_atom": 55}, "notes_on_the_results": {"notes": ["Through its 3 C, each Sc shares edges with 3 Sc, and corners with 9 Sc (Sc–C–Sc 93 to 178°). That count leaves out Au and Ge.", "The formation energy is relative to hcp Sc (ferromagnetic in r²SCAN, unlike the real metal; the moments lower that metal by about 40 meV per Sc atom), fcc Au, diamond Ge and graphite.", "The magnetic order is undecided, since a rougher run with opposed spins, which are slight within the atomic spheres, ended near or below parallel spins and wasn't followed up. DFT often gives a metal weak moments that the real one lacks, so this one's may not be real."]}, "run_times": {"relaxation_and_ground_state": ["The learned potential PET-MAD, first guess at the structure, which DFT may not use (8 atoms): 21 s on 4 vCPUs (AMD EPYC).", "r²SCAN single point, 10 runs (8 atoms): from 9 s (363 k-points, light settings) to 41 s (900 k-points, spin-polarised) on 4 vCPUs (AMD EPYC), summing to 3.3 min.", "r²SCAN single point, 3 runs (16 atoms, spin-polarised, light settings): from 10 s (242 k-points) to 55 s (288 k-points) on 16 vCPUs (AMD EPYC), summing to 1.7 min.", "r²SCAN relaxation, 3 runs (8 atoms): from 11 s (900 k-points, 5 steps) to 28 s (900 k-points, spin-polarised, 7 steps) on 16 vCPUs (AMD EPYC), summing to 58 s.", "r²SCAN relaxation (8 atoms, 363 k-points, 5 steps): 20 s on 4 vCPUs (AMD EPYC).", "r²SCAN single point with band energies (8 atoms, 900 k-points, bands at 148 k-points, spin-polarised): 21 s on 16 vCPUs (AMD EPYC).", "r²SCAN single point with density of states (8 atoms, 243 k-points, 1,944-point k-mesh for the density of states, spin-polarised): 12 s on 16 vCPUs (AMD EPYC).", "r²SCAN+SOC single point with density of states (8 atoms, 243 k-points, 1,944-point k-mesh for the density of states): 42 s on 16 vCPUs (AMD EPYC).", "Together these used 78 vCPU-minutes."]}}